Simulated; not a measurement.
{"formula": "ReC2O2I2", "space_group": "R-3", "property": "refractive index and optical absorption", "method": {"name": "r²SCAN+rVV10 by independent particles, moved to HSE06's gap, without excitons, local fields, phonons or spin–orbit coupling", "program": "dft", "known_error": "We have no test on magnets, and in our tests on 54 other crystals with direct gaps over 1.2 eV, it missed the refractive index measured below the gap by 3% on average."}, "notes": ["Spin–orbit coupling, which is left out, may change the gap and this spectrum.", "The onsets share the error of HSE06's gap. In our one test on a magnet of a 4d or 5d metal HSE06's gap was about 2 eV wider than the measured one, and in 44 magnetic insulators of 3d metals it missed by 0.7 eV on average.", "The remaining notes are on the crystal's structure and ground state.", "Without a U, the gap in r²SCAN+rVV10 of a compound with moments on an open d shell can be several times too narrow.", "With spin–orbit coupling a gap in r²SCAN+rVV10 is usually too narrow, so it needn't be nearer the real one than the gap without.", "The magnetic orders were compared without spin–orbit coupling, which is strong on Re, and can change which is lowest.", "r²SCAN+rVV10 can choose the wrong magnetic order, or give one to a crystal that really has none."], "caution": "Some of these results are doubtful; see the notes after them.", "structure": {"cell": {"a": 6.9, "c": 36.274}, "sites": [["Re", "3a", 0, 0, 0], ["Re", "6c", 0, 0, 0.0946], ["C", "18f", 0.0132, 0.2379, 0.8769], ["O", "18f", 0.0248, 0.3882, 0.8612], ["I", "18f", 0.0035, 0.3195, 0.0448]], "relaxed_in": "r²SCAN+rVV10", "starting_structure": "a measured one from the Crystallography Open Database"}, "values": {"refractive_index_at_long_wavelengths": 2.3, "electronic_permittivity": 5.28, "refractive_index_at_589_nm": 2.8, "refractive_index_at_589_nm_by_polarisation": {"across c": 2.49, "along c": 3.33}, "birefringence_at_long_wavelengths": 0.075, "birefringence_at_589_nm": 0.914, "abbe_number": null, "onset_of_direct_absorption_at_1_per_μm_eV": 1.94, "onset_above_band_gap_eV": 0.22, "onset_of_direct_absorption_at_10_per_μm_eV": 2.14, "direct_absorption_at_589_nm_per_μm": 8.1, "efficiency_of_an_ideal_solar_cell_0.5_μm_thick_by_direct_absorption_percent": 21.1}, "ground_state": {"method": "r²SCAN+rVV10", "program": "dft", "energy_above_hull_meV_per_atom": 185, "magnetic_order": "antiferromagnetic"}, "notes_on_the_results": {"notes": ["Every transition is moved up by 0.72 eV, which makes the least direct gap 1.83 eV, as in HSE06. The band gap in HSE06 is 1.72 eV, and without phonons nothing is absorbed between the two.", "The transition across r²SCAN+rVV10's least direct gap is forbidden or nearly so: its Kane energy 2|p|²/m is under 0.01 eV. The first transition at that point whose mean Kane energy is 1 eV or more lies 2.46 eV higher.", "The polarisations' onsets lie close together: their spread, from where one reaches 1 per μm to where all do, is 0.07 eV.", "Up to 9 eV, the mean ε₂, smoothed by 0.1 eV, has 6 peaks, of which the lowest in energy and the most prominent are 3.6 at 2.4 eV, 6.1 at 4.7 eV, 6.9 at 6.2 eV and 7.5 at 6.9 eV.", "Light of 589 nm lies above the direct gap, so the index there is the real part of a complex one, which we haven't tested and which can change fast with the wavelength. The mean index doesn't rise from 656 nm to 486, where it is 2.69 and 1.90, so it has no Abbe number.", "Sunlight (AM1.5G) offers 22.0 mA/cm² above the band gap of 1.72 eV, of which a film 500 nm thick on a mirror, with no reflection at its front, absorbs 16.3 by direct transitions. With only the radiative loss of a perfect absorber with that gap, a film's efficiency would be 21.1%.", "In a magnet one shift for all transitions is crude, and those within an ion's own shell, which colour many such crystals, are missing. Its magnetic order, with its orbitals, has less symmetry than the given structure, and so adds to any difference between polarisations. Domains, or warmth, would average that part out. If p, d or f levels of Re and I form a band edge, spin–orbit coupling mixes them, which can brighten a weak or forbidden transition, though not one that parity forbids.", "The order of its spins splits polarisations that the given structure makes alike, so the spread of the onsets is unsure, and the birefringence may owe something to that order.", "The remaining notes are on the crystal's structure and ground state.", "A non-collinear magnetic order, of which none was calculated, is likely to be lower.", "The ground state's band edges weren't searched for again with spin–orbit coupling, so its gap with that may be too wide."]}, "run_times": {"this_property": ["HSE06 single point with band energies (42 atoms, 6 k-points, bands at 8 k-points, spin-polarised): 3.5 min on 32 vCPUs (Intel Xeon).", "r²SCAN+rVV10 single point with independent-particle optics (42 atoms, 50 k-points, 420 bands, k·p interpolation between the k-points, spin-polarised): 8.7 min on 16 vCPUs (Intel Xeon).", "r²SCAN+rVV10 single point with independent-particle optics (42 atoms, 50 k-points, 1 k-point for the optics, 91 empty bands, spin-polarised): 6.7 min on 16 vCPUs (Intel Xeon).", "Together these used 6.0 vCPU-hours."]}}